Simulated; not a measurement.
{"formula": "ZrAl3", "space_group": "I4/mmm", "property": "relaxed structure and ground state", "method": {"name": "BEEF-vdW", "program": "VASP 6.6.1", "in_general": "The crystal is relaxed with density functional theory in VASP, a plane-wave PAW code, using BEEF-vdW, a nonlocal van der Waals functional that was trained on molecules, solids and surfaces, with spin. DFT starts from a learned potential's guess (PET-MAD or PET-OMat) where that lies near the starting structure, and from the starting structure too where the guess goes far. A few collinear magnetic orders are tried wherever a moment survives, and the relaxation keeps the starting symmetry unless such an order lowers it. All this is at 0 K, for perfectly ordered crystals, without zero-point energy, spin–orbit coupling or a Hubbard U. VASP gives the energies, forces and stresses, and our own optimiser moves the atoms and the cell, with the stress corrected for the finite cutoff."}, "structure": {"cell": {"a": 4.014, "c": 17.291}, "sites": [["Zr", "4e", 0, 0, 0.1189], ["Al", "4c", 0, 0.5, 0], ["Al", "4d", 0, 0.5, 0.25], ["Al", "4e", 0, 0, 0.3748]], "relaxed_in": "BEEF-vdW", "starting_structure": "a measured one from the Crystallography Open Database", "before_relaxation": {"space_group": "I4/mmm", "cell": {"a": 3.999, "c": 17.283}, "sites": [["Zr", "4e", 0, 0, 0.1189], ["Al", "4c", 0, 0.5, 0], ["Al", "4d", 0, 0.5, 0.25], ["Al", "4e", 0, 0, 0.375]]}}, "values": {"volume_Å3_per_atom": 17.41, "density_g_per_cm3": 4.1, "formation_energy_eV_per_atom": -0.493, "band_gap_eV": 0.0, "magnetic_order": "none"}, "measured": ["Measured at an unlisted temperature: a = 3.999 Å and c = 17.283 Å (Ma et al., Acta Crystallographica B, 1992; COD 2100751). The relaxed volume is 0.8% larger. In the measured cell, the relaxed fractional coordinates put every atom within 0.01 Å of its measured place."], "notes_on_the_results": {"notes": ["Relaxed ZrAl₃: space group I4/mmm, 8 atoms in the primitive cell, 17.41 Å³ per atom, 4.10 g/cm³", "Neighbours: Zr has 12 Al (4 at 2.84, 4 at 2.87 and 4 at 3.03 Å) [cuboctahedron]. Al1 has 8 Al (4 at 2.84 and 4 at 2.95 Å) and 4 Zr at 2.87 Å [cuboctahedron]. Al2 has 8 Al (4 at 2.84 and 4 at 2.95 Å) and 4 Zr at 3.03 Å [cuboctahedron]. Al3 has 4 Zr at 2.84 Å and 8 Al at 2.95 Å [cuboctahedron].", "Formation energy: −0.493 eV per atom, from hcp Zr (space group P6_3/mmc) and fcc Al (space group Fm-3m).", "Magnetism: no moments survive from a start with parallel spins.", "Band gap (BEEF-vdW): none, so it is a metal. Its electrons could fill whole bands, but these overlap the next by at least 1.89 eV. The density of states at the Fermi level, averaged over about 0.1 eV, is 0.25 per eV per atom."]}, "run_times": {"this_calculation": ["VASP, BEEF-vdW single point, 2 runs (8 atoms): 52 s (400 k-points) and 74 s (75 k-points, spin-polarised, light settings) on 16 vCPUs (AMD EPYC).", "The learned potential PET-OMat, finite-difference Hessian to precondition DFT's relaxation, 2 runs (8 atoms): 8 to 10 s each on 4 vCPUs (Intel Xeon).", "VASP, BEEF-vdW relaxation, 2 runs (8 atoms): 79 s (400 k-points, 3 steps) and 1.9 min (128 k-points, 5 steps) on 16 vCPUs.", "VASP, BEEF-vdW single point with band energies (8 atoms, 400 k-points, bands at 87 k-points): 75 s on 16 vCPUs (AMD EPYC).", "Together these used 1.8 vCPU-hours."]}}